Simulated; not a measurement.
{"formula": "Zn2MoO4(SeO3)", "space_group": "P2_1", "property": "shifts of the vibrations at Γ with pressure", "method": {"name": "harmonic modes at Γ, from force constants by perturbation theory in r²SCAN, in cells with 2% less and more volume, with the shape and atoms relaxed", "program": "The DFT code, with our own scripts for the modes and their slopes", "known_error": "In our tests on 14 insulators without moments, half of 62 measured slopes, all under 10 cm⁻¹ per GPa, were met within 0.4, and nine in ten within 1.1."}, "notes": ["A Grüneisen parameter is −d ln ν/d ln V, and a slope is that times the frequency over the bulk modulus, both at zero pressure and 0 K.", "In our tests, two codes' Grüneisen parameters differed by up to 0.15 for lines above 170 cm⁻¹, and mostly by up to 0.4 for those from 90 to 150, and none under 90 was compared. For a line near 90 cm⁻¹ that pressure softens fast, they were −5.9 and −4.4.", "Polar modes are taken at their transverse frequencies.", "The cell's angles change too, so the axes' changes needn't add up to the volume's.", "The remaining notes are on the crystal's structure and ground state.", "In a wide-gap oxide of Ti, V, Nb, Ta, Mo or W, the gap in r²SCAN is typically 0 to 15% below the measured edge of absorption, by our tests."], "values": {"highest_mode_slope_cm-1_per_GPa": 2.1, "highest_mode_gruneisen_parameter": 0.1, "least_gruneisen_parameter_of_modes_from_50_cm-1": -1.4, "modes": [{"frequency_cm-1": 64, "symmetry": "B", "allowed_in": "Raman and infrared", "gruneisen_parameter": 1.9, "slope_cm-1_per_GPa": 2.8, "kinetic_energy_and_motion": "O 35%, Mo 29%, Se 20%"}, {"frequency_cm-1": 68, "symmetry": "A", "allowed_in": "Raman and infrared", "gruneisen_parameter": 0.3, "slope_cm-1_per_GPa": 0.5, "kinetic_energy_and_motion": "O 42%, Mo 30%"}, {"frequency_cm-1": 74, "symmetry": "A", "allowed_in": "Raman and infrared", "gruneisen_parameter": 1.8, "slope_cm-1_per_GPa": 3.1, "kinetic_energy_and_motion": "Zn 38%, O 35%"}, {"frequency_cm-1": 78, "symmetry": "B", "allowed_in": "Raman and infrared", "gruneisen_parameter": -0.2, "slope_cm-1_per_GPa": -0.4, "kinetic_energy_and_motion": "O 43%, Mo 40%"}, {"frequency_cm-1": 86, "symmetry": "A", "allowed_in": "Raman and infrared", "gruneisen_parameter": 0.6, "slope_cm-1_per_GPa": 1.1, "kinetic_energy_and_motion": "Zn 41%, O 22%, Mo 21%"}, {"frequency_cm-1": 95, "symmetry": "A", "allowed_in": "Raman and infrared", "gruneisen_parameter": 1.1, "slope_cm-1_per_GPa": 2.3, "kinetic_energy_and_motion": "O 60%, Zn 23%"}, {"frequency_cm-1": 99, "symmetry": "A", "allowed_in": "Raman and infrared", "gruneisen_parameter": -0.6, "slope_cm-1_per_GPa": -1.5, "kinetic_energy_and_motion": "O 45%, Zn 28%, Se 20%"}, {"frequency_cm-1": 105, "symmetry": "A", "allowed_in": "Raman and infrared", "gruneisen_parameter": 0.0, "slope_cm-1_per_GPa": 0.1, "kinetic_energy_and_motion": "Zn 33%, O 32%, Se 21%"}, {"frequency_cm-1": 110, "symmetry": "B", "allowed_in": "Raman and infrared", "gruneisen_parameter": -0.1, "slope_cm-1_per_GPa": -0.3, "kinetic_energy_and_motion": "O 57%, Zn 30%"}, {"frequency_cm-1": 119, "symmetry": "B", "allowed_in": "Raman and infrared", "gruneisen_parameter": 0.8, "slope_cm-1_per_GPa": 2.4, "kinetic_energy_and_motion": "O 52%, Zn 28%"}, {"frequency_cm-1": 121, "symmetry": "B", "allowed_in": "Raman and infrared", "gruneisen_parameter": -1.4, "slope_cm-1_per_GPa": -4.0, "kinetic_energy_and_motion": "Zn 49%, O 38%"}, {"frequency_cm-1": 127, "symmetry": "A", "allowed_in": "Raman and infrared", "gruneisen_parameter": 1.4, "slope_cm-1_per_GPa": 4.1, "kinetic_energy_and_motion": "Zn 35%, O 31%, Se 26%"}, {"frequency_cm-1": 131, "symmetry": "B", "allowed_in": "Raman and infrared", "gruneisen_parameter": 0.2, "slope_cm-1_per_GPa": 0.7, "kinetic_energy_and_motion": "Zn 65%, O 29%"}, {"frequency_cm-1": 140, "symmetry": "A", "allowed_in": "Raman and infrared", "gruneisen_parameter": 0.2, "slope_cm-1_per_GPa": 0.5, "kinetic_energy_and_motion": "O 77%"}, {"frequency_cm-1": 146, "symmetry": "B", "allowed_in": "Raman and infrared", "gruneisen_parameter": 0.7, "slope_cm-1_per_GPa": 2.3, "kinetic_energy_and_motion": "O 43%, Se 27%, Zn 23%"}, {"frequency_cm-1": 153, "symmetry": "B", "allowed_in": "Raman and infrared", "gruneisen_parameter": 0.7, "slope_cm-1_per_GPa": 2.3, "kinetic_energy_and_motion": "O 39%, Zn 31%, Se 20%"}, {"frequency_cm-1": 160, "symmetry": "A", "allowed_in": "Raman and infrared", "gruneisen_parameter": 0.7, "slope_cm-1_per_GPa": 2.5, "kinetic_energy_and_motion": "Zn 48%, O 45%"}, {"frequency_cm-1": 163, "symmetry": "B", "allowed_in": "Raman and infrared", "gruneisen_parameter": 0.8, "slope_cm-1_per_GPa": 3.1, "kinetic_energy_and_motion": "O 65%, Zn 21%"}, {"frequency_cm-1": 168, "symmetry": "A", "allowed_in": "Raman and infrared", "gruneisen_parameter": 0.5, "slope_cm-1_per_GPa": 1.8, "kinetic_energy_and_motion": "O 55%, Zn 28%"}, {"frequency_cm-1": 173, "symmetry": "B", "allowed_in": "Raman and infrared", "gruneisen_parameter": 1.2, "slope_cm-1_per_GPa": 4.8, "kinetic_energy_and_motion": "Zn 59%, O 30%"}, {"frequency_cm-1": 179, "symmetry": "A", "allowed_in": "Raman and infrared", "gruneisen_parameter": 0.79, "slope_cm-1_per_GPa": 3.2, "kinetic_energy_and_motion": "Zn 47%, O 41%"}, {"frequency_cm-1": 190, "symmetry": "A", "allowed_in": "Raman and infrared", "gruneisen_parameter": 0.63, "slope_cm-1_per_GPa": 2.8, "kinetic_energy_and_motion": "Zn 42%, Se 32%, O 23%"}, {"frequency_cm-1": 201, "symmetry": "A", "allowed_in": "Raman and infrared", "gruneisen_parameter": 0.26, "slope_cm-1_per_GPa": 1.2, "kinetic_energy_and_motion": "Zn 54%, O 26%"}, {"frequency_cm-1": 202, "symmetry": "B", "allowed_in": "Raman and infrared", "gruneisen_parameter": 0.65, "slope_cm-1_per_GPa": 3.0, "kinetic_energy_and_motion": "Zn 48%, O 32%, Se 20%"}, {"frequency_cm-1": 212, "symmetry": "B", "allowed_in": "Raman and infrared", "gruneisen_parameter": 1.19, "slope_cm-1_per_GPa": 5.8, "kinetic_energy_and_motion": "Zn 50%, Se 25%, O 20%"}, {"frequency_cm-1": 215, "symmetry": "A", "allowed_in": "Raman and infrared", "gruneisen_parameter": 0.61, "slope_cm-1_per_GPa": 3.0, "kinetic_energy_and_motion": "O 49%, Zn 32%, Mo 17%"}, {"frequency_cm-1": 249, "symmetry": "B", "allowed_in": "Raman and infrared", "gruneisen_parameter": 0.58, "slope_cm-1_per_GPa": 3.4, "kinetic_energy_and_motion": "O 59%, Zn 22%, Mo 18%"}, {"frequency_cm-1": 264, "symmetry": "B", "allowed_in": "Raman and infrared", "gruneisen_parameter": -0.11, "slope_cm-1_per_GPa": -0.7, "kinetic_energy_and_motion": "O 82%"}, {"frequency_cm-1": 275, "symmetry": "A", "allowed_in": "Raman and infrared", "gruneisen_parameter": 0.08, "slope_cm-1_per_GPa": 0.5, "kinetic_energy_and_motion": "O 60%, Zn 28%"}, {"frequency_cm-1": 279, "symmetry": "A", "allowed_in": "Raman and infrared", "gruneisen_parameter": 0.5, "slope_cm-1_per_GPa": 3.2, "kinetic_energy_and_motion": "O 68%"}, {"frequency_cm-1": 286, "symmetry": "B", "allowed_in": "Raman and infrared", "gruneisen_parameter": -0.08, "slope_cm-1_per_GPa": -0.5, "kinetic_energy_and_motion": "O 81%"}, {"frequency_cm-1": 310, "symmetry": "B", "allowed_in": "Raman and infrared", "gruneisen_parameter": 0.34, "slope_cm-1_per_GPa": 2.5, "kinetic_energy_and_motion": "O 65%, Zn 22%"}, {"frequency_cm-1": 311, "symmetry": "A", "allowed_in": "Raman and infrared", "gruneisen_parameter": 0.34, "slope_cm-1_per_GPa": 2.4, "kinetic_energy_and_motion": "O 79%"}, {"frequency_cm-1": 314, "symmetry": "B", "allowed_in": "Raman and infrared", "gruneisen_parameter": 0.21, "slope_cm-1_per_GPa": 1.5, "kinetic_energy_and_motion": "O 78%"}, {"frequency_cm-1": 321, "symmetry": "A", "allowed_in": "Raman and infrared", "gruneisen_parameter": 0.16, "slope_cm-1_per_GPa": 1.2, "kinetic_energy_and_motion": "O 76%"}, {"frequency_cm-1": 328, "symmetry": "A", "allowed_in": "Raman and infrared", "gruneisen_parameter": 0.29, "slope_cm-1_per_GPa": 2.2, "kinetic_energy_and_motion": "O 85%"}, {"frequency_cm-1": 330, "symmetry": "B", "allowed_in": "Raman and infrared", "gruneisen_parameter": 0.34, "slope_cm-1_per_GPa": 2.6, "kinetic_energy_and_motion": "O 78%"}, {"frequency_cm-1": 345, "symmetry": "B", "allowed_in": "Raman and infrared", "gruneisen_parameter": -0.12, "slope_cm-1_per_GPa": -1.0, "kinetic_energy_and_motion": "O 81%"}, {"frequency_cm-1": 353, "symmetry": "A", "allowed_in": "Raman and infrared", "gruneisen_parameter": 0.3, "slope_cm-1_per_GPa": 2.5, "kinetic_energy_and_motion": "O 86%"}, {"frequency_cm-1": 366, "symmetry": "A", "allowed_in": "Raman and infrared", "gruneisen_parameter": 0.06, "slope_cm-1_per_GPa": 0.5, "kinetic_energy_and_motion": "O 85%"}, {"frequency_cm-1": 372, "symmetry": "B", "allowed_in": "Raman and infrared", "gruneisen_parameter": 0.04, "slope_cm-1_per_GPa": 0.4, "kinetic_energy_and_motion": "O 96%"}, {"frequency_cm-1": 395, "symmetry": "A", "allowed_in": "Raman and infrared", "gruneisen_parameter": 0.79, "slope_cm-1_per_GPa": 7.3, "kinetic_energy_and_motion": "O 85%"}, {"frequency_cm-1": 405, "symmetry": "A", "allowed_in": "Raman and infrared", "gruneisen_parameter": 0.59, "slope_cm-1_per_GPa": 5.5, "kinetic_energy_and_motion": "O 82%"}, {"frequency_cm-1": 413, "symmetry": "B", "allowed_in": "Raman and infrared", "gruneisen_parameter": 0.73, "slope_cm-1_per_GPa": 7.0, "kinetic_energy_and_motion": "O 81%"}, {"frequency_cm-1": 427, "symmetry": "B", "allowed_in": "Raman and infrared", "gruneisen_parameter": 0.96, "slope_cm-1_per_GPa": 9.5, "kinetic_energy_and_motion": "O 82%"}, {"frequency_cm-1": 478, "symmetry": "B", "allowed_in": "Raman and infrared", "gruneisen_parameter": 1.43, "slope_cm-1_per_GPa": 15.9, "kinetic_energy_and_motion": "O 95%"}, {"frequency_cm-1": 494, "symmetry": "A", "allowed_in": "Raman and infrared", "gruneisen_parameter": 1.46, "slope_cm-1_per_GPa": 16.8, "kinetic_energy_and_motion": "O 94%"}, {"frequency_cm-1": 537, "symmetry": "A", "allowed_in": "Raman and infrared", "gruneisen_parameter": 0.44, "slope_cm-1_per_GPa": 5.5, "kinetic_energy_and_motion": "O 81%, Se 16%"}, {"frequency_cm-1": 545, "symmetry": "B", "allowed_in": "Raman and infrared", "gruneisen_parameter": 0.53, "slope_cm-1_per_GPa": 6.7, "kinetic_energy_and_motion": "O 81%"}, {"frequency_cm-1": 684, "symmetry": "A", "allowed_in": "Raman and infrared", "gruneisen_parameter": 0.35, "slope_cm-1_per_GPa": 5.6, "kinetic_energy_and_motion": "O 86%; stretches Se–O"}, {"frequency_cm-1": 697, "symmetry": "B", "allowed_in": "Raman and infrared", "gruneisen_parameter": 0.25, "slope_cm-1_per_GPa": 4.0, "kinetic_energy_and_motion": "O 85%; stretches Se–O"}, {"frequency_cm-1": 702, "symmetry": "A", "allowed_in": "Raman and infrared", "gruneisen_parameter": 0.15, "slope_cm-1_per_GPa": 2.5, "kinetic_energy_and_motion": "O 86%; stretches Se–O"}, {"frequency_cm-1": 736, "symmetry": "B", "allowed_in": "Raman and infrared", "gruneisen_parameter": 0.12, "slope_cm-1_per_GPa": 2.0, "kinetic_energy_and_motion": "O 84%; stretches Se–O"}, {"frequency_cm-1": 778, "symmetry": "B", "allowed_in": "Raman and infrared", "gruneisen_parameter": 0.13, "slope_cm-1_per_GPa": 2.4, "kinetic_energy_and_motion": "O 87%; stretches Se–O and Mo–O"}, {"frequency_cm-1": 795, "symmetry": "A", "allowed_in": "Raman and infrared", "gruneisen_parameter": 0.1, "slope_cm-1_per_GPa": 1.9, "kinetic_energy_and_motion": "O 82%, Mo 17%; stretches Mo–O"}, {"frequency_cm-1": 810, "symmetry": "A", "allowed_in": "Raman and infrared", "gruneisen_parameter": 0.2, "slope_cm-1_per_GPa": 3.8, "kinetic_energy_and_motion": "O 90%; stretches Se–O"}, {"frequency_cm-1": 821, "symmetry": "A", "allowed_in": "Raman and infrared", "gruneisen_parameter": -0.06, "slope_cm-1_per_GPa": -1.1, "kinetic_energy_and_motion": "O 81%, Mo 19%; stretches Mo–O"}, {"frequency_cm-1": 830, "symmetry": "B", "allowed_in": "Raman and infrared", "gruneisen_parameter": 0.2, "slope_cm-1_per_GPa": 3.9, "kinetic_energy_and_motion": "O 84%; stretches Mo–O and Se–O"}, {"frequency_cm-1": 870, "symmetry": "B", "allowed_in": "Raman and infrared", "gruneisen_parameter": 0.2, "slope_cm-1_per_GPa": 4.0, "kinetic_energy_and_motion": "O 82%, Mo 17%; stretches Mo–O"}, {"frequency_cm-1": 879, "symmetry": "A", "allowed_in": "Raman and infrared", "gruneisen_parameter": 0.23, "slope_cm-1_per_GPa": 4.7, "kinetic_energy_and_motion": "O 84%, Mo 16%; stretches Mo–O"}, {"frequency_cm-1": 920, "symmetry": "B", "allowed_in": "Raman and infrared", "gruneisen_parameter": 0.05, "slope_cm-1_per_GPa": 1.0, "kinetic_energy_and_motion": "O 86%; stretches Mo–O"}, {"frequency_cm-1": 944, "symmetry": "B", "allowed_in": "Raman and infrared", "gruneisen_parameter": 0.11, "slope_cm-1_per_GPa": 2.3, "kinetic_energy_and_motion": "O 95%; stretches Mo–O"}, {"frequency_cm-1": 947, "symmetry": "A", "allowed_in": "Raman and infrared", "gruneisen_parameter": 0.1, "slope_cm-1_per_GPa": 2.1, "kinetic_energy_and_motion": "O 99%; stretches Mo–O"}], "bulk_modulus_GPa": 43, "percent_change_of_axes_for_1_percent_of_volume": {"a": 0.05, "b": 0.57, "c": 0.41}}, "structure": {"cell": {"a": 5.146, "b": 8.321, "c": 7.228, "beta": 98.66}, "sites": [["Zn", "2a", 0.0345, 0, 0.2726], ["Zn", "2a", 0.4394, 0.1767, 0.9853], ["Mo", "2a", 0.4272, 0.665, 0.4836], ["Se", "2a", 0.0391, 0.8783, 0.8854], ["O", "2a", 0.1664, 0.3426, 0.9512], ["O", "2a", 0.2043, 0.6993, 0.8799], ["O", "2a", 0.2206, 0.514, 0.5517], ["O", "2a", 0.2522, 0.846, 0.4498], ["O", "2a", 0.2594, 0.9773, 0.0489], ["O", "2a", 0.2946, 0.1869, 0.338], ["O", "2a", 0.478, 0.109, 0.7327]], "relaxed_in": "r²SCAN", "starting_structure": "a measured one from the Crystallography Open Database"}, "ground_state": {"method": "r²SCAN", "program": "dft", "energy_above_hull_meV_per_atom": 0, "magnetic_order": "none"}, "notes_on_the_results": {"notes": ["A separate calculation of its harmonic spectrum, by frozen waves, found no imaginary mode at its own wavevectors."]}, "run_times": {"this_property": ["r²SCAN relaxation in a fixed cell, 9 runs (22 atoms, 126 k-points): from 35 s (4 steps) to 73 s (6 steps) on 16 vCPUs (AMD EPYC), summing to 8.0 min.", "r²SCAN DFPT Γ-point phonons with their ground state, 3 runs (22 atoms, 36 k-points): 60 to 72 s each on 16 vCPUs (AMD EPYC), summing to 3.2 min.", "Together these used 3.0 vCPU-hours."]}}